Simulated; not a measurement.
{"formula": "ZrMnGe2", "space_group": "P4/nmm", "property": "plasma frequency and Fermi velocity", "method": {"name": "r²SCAN", "program": "The DFT code and BoltzTraP2 26.3.1", "known_error": "In our tests on 28 metals, its plasma frequencies missed the measured ones by 13% in the median and were mostly too high, most of all in the magnets Fe and FeSn, at 1.7 and 2.6 times the measured."}, "notes": ["BoltzTraP2 interpolated the bands from 2394 irreducible k-points. The sums over the Fermi surface are at 300 K, without spin–orbit coupling. The plasma frequency is Drude's, unscreened. All electrons are taken to have one mean free path λ, which isn't calculated. Correlations that make electrons heavier are left out.", "These are the figures of the magnetic order that is given, and can change much with that order.", "The remaining notes are on the crystal's structure and ground state.", "r²SCAN can give a metal moments that are too large, or that the real one lacks, and can choose the wrong order."], "values": {"plasma_frequency_eV": 2.28, "rms_fermi_velocity_1e5_m_per_s": 3.21, "resistivity_times_mean_free_path_1e-16_ohm_m2": 33.3, "lowest_plasma_frequency_eV": 2.16, "highest_plasma_frequency_eV": 2.34, "resistivity_times_mean_free_path_along_best_axis_1e-16_ohm_m2": 32.0, "resistivity_times_mean_free_path_along_worst_axis_1e-16_ohm_m2": 34.0}, "structure": {"origin_choice": 2, "cell": {"a": 3.827, "c": 9.411}, "sites": [["Zr", "2c", 0.25, 0.25, 0.2694], ["Mn", "2a", 0.75, 0.25, 0], ["Ge", "2b", 0.75, 0.25, 0.5], ["Ge", "2c", 0.25, 0.25, 0.8197]], "relaxed_in": "r²SCAN", "starting_structure": "a calculated one from the Alexandria database"}, "ground_state": {"method": "r²SCAN", "program": "dft", "energy_above_hull_meV_per_atom": 5, "magnetic_order": "antiferromagnetic"}, "notes_on_the_results": {"notes": ["The plasma frequency is 2.34 eV in the ab plane and 2.16 along c, with a root mean square of 2.28. On their own k-mesh, these sums have 0.33 states per eV and atom at the Fermi level.", "The resistivity times λ is 34.0 × 10⁻¹⁶ Ω m² in the ab plane and 32.0 along c, with a harmonic mean of 33.3."]}, "run_times": {"this_property": ["r²SCAN single point with band energies, 11 runs (8 atoms, 784 k-points, spin-polarised): from 20 s (bands at 72 k-points) to 61 s (bands at 936 k-points) on 16 vCPUs, summing to 7.7 min.", "BoltzTraP2, band interpolation and Boltzmann transport, 5 runs (8 atoms, 8 bands): from 6 s (72 irreducible k-points) to 71 s (2,394 irreducible k-points) on 4 vCPUs (AMD EPYC), summing to 1.8 min.", "Together these used 2.2 vCPU-hours."]}}